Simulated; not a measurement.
{"formula": "Ni3TeO6", "space_group": "R3", "property": "relaxed structure and ground state", "method": {"name": "revPBE", "program": "dft", "in_general": "The crystal is relaxed with density functional theory in a plane-wave PAW code, using revPBE, a GGA functional, with spin. DFT starts from a learned potential's guess (PET-MAD or PET-OMat) where that lies near the starting structure, and from the starting structure too where the guess goes far. A few collinear magnetic orders are tried wherever a moment survives, and the relaxation keeps the starting symmetry unless such an order lowers it. All this is at 0 K, for perfectly ordered crystals, without zero-point energy, spin–orbit coupling, a Hubbard U or long-range dispersion forces."}, "values": {"volume_Å3_per_atom": 10.93, "density_g_per_cm3": 6.07, "formation_energy_eV_per_atom": -0.658, "band_gap_eV": 0.41, "least_direct_gap_eV": 0.56, "magnetic_order": "ferrimagnetic", "net_spin_moment_μB_per_formula_unit": 2.0, "largest_atomic_spin_moment_μB": 1.51}, "structure": {"cell": {"a": 5.183, "c": 14.09}, "sites": [["Ni", "3a", 0, 0, 0], ["Ni", "3a", 0, 0, 0.2018], ["Ni", "3a", 0, 0, 0.4944], ["Te", "3a", 0, 0, 0.6931], ["O", "9b", 0.0284, 0.6799, 0.7611], ["O", "9b", 0.0338, 0.3689, 0.2658]], "relaxed_in": "revPBE", "starting_structure": "a measured one from the Crystallography Open Database", "before_relaxation": {"space_group": "R3", "cell": {"a": 5.109, "c": 13.767}, "sites": [["Ni", "3a", 0, 0, 0], ["Ni", "3a", 0, 0, 0.2017], ["Ni", "3a", 0, 0, 0.4939], ["Te", "3a", 0, 0, 0.6958], ["O", "9b", 0.032, 0.6917, 0.7659], ["O", "9b", 0.04, 0.3702, 0.2718]]}}, "measured": ["Measured at 292 K: a = 5.109 Å and c = 13.767 Å (Becker and Berger, Acta Crystallographica E, 2006; COD 2211031). The relaxed volume is 5.3% larger. In the measured cell, the relaxed fractional coordinates put every atom within 0.06 Å of its measured place."], "notes_on_the_results": {"notes": ["Relaxed Ni₃TeO₆: space group R3, 10 atoms in the primitive cell, 10.93 Å³ per atom, 6.07 g/cm³", "Neighbours: Ni1 has 6 O (3 at 2.05 and 3 at 2.09 Å) [NiO₆ octahedron, angles 83 to 100°]. Ni2 has 6 O (3 at 2.04 and 3 at 2.21 Å) [NiO₆ octahedron, angles 78 to 102°]. Ni3 has 6 O (3 at 2.06 and 3 at 2.14 Å) [NiO₆ octahedron, angles 78 to 101°]. Te has 6 O (3 at 1.98 and 3 at 2.04 Å) [TeO₆ octahedron, angles 82 to 99°]. O1 has 1 Te at 1.98 Å and 3 Ni (1 at 2.06, 1 at 2.09 and 1 at 2.21 Å). O2 has 1 Te at 2.04 Å and 3 Ni (1 at 2.04, 1 at 2.05 and 1 at 2.14 Å). The shortest Ni–Ni distance is 2.84 Å.", "Formation energy: −0.658 eV per atom, from ferromagnetic fcc Ni (space group Fm-3m), trigonal Te (space group P3_121) and O₂ molecules.", "Magnetism: ferrimagnetic, with a net moment of 2.00 μB per formula unit (μ₀M = 0.213 T). Spins are opposed in all of the Ni1–Ni2 pairs at 2.84 Å and in none of the Ni2–Ni3 pairs at 3.05 Å. The moments within atomic spheres, whose radii are about 0.4 of each atom's shortest bond and so grow with it, are Ni1 −1.41, Ni2 1.51, Ni3 1.48, O2 0.09 μB.", "This is the lowest state found from 17 collinear starts. On the structure relaxed from parallel spins, rougher runs with fewer k-points give the states these energies in meV per Ni, by the share of pairs that are opposed: this order (all of Ni1–Ni2 at 2.86 Å, none of Ni2–Ni3 at 3.06 Å, all of Ni1–Ni2 at 3.51 Å and all of Ni1–Ni3 at 3.86 Å), −45; none of Ni1–Ni2 at 2.86 Å, none of Ni2–Ni3 at 3.06 Å, all of Ni1–Ni2 at 3.51 Å and all of Ni1–Ni3 at 3.86 Å, −40; none of Ni1–Ni2 at 2.86 Å, all of Ni2–Ni3 at 3.06 Å, none of Ni1–Ni2 at 3.51 Å and all of Ni1–Ni3 at 3.86 Å, −32; parallel, 0. With each relaxed and with the full k-points, this state lies 53 meV per Ni below parallel spins. The list leaves out further states, from −31 up.", "Band gap (revPBE): 0.41 eV, from the top of the valence bands at a point near k = (0, 0, 1) in the minority spin to the bottom of the conduction bands at Γ in the other. The least direct gap within one spin is 0.56 eV, at a point near k = (0, 0, 0.09). Here k is in the reciprocal axes of the conventional cell."]}, "run_times": {"this_calculation": ["revPBE single point, 14 runs: from 7 s (10 atoms, 5×5×5 k-mesh, light settings) to 32 s (10 atoms, 8×8×8 k-mesh, spin-polarised) on 4 vCPUs (Intel Xeon), summing to 3.6 min.", "revPBE single point, 8 runs (20 atoms, 64 k-points, spin-polarised, light settings): 7 to 23 s each on 16 vCPUs (AMD EPYC), summing to 79 s.", "revPBE relaxation, 3 runs (spin-polarised): from 9 s (10 atoms, 6×6×6 k-mesh, 6 steps) to 17 s (10 atoms, 196 k-points, 6 steps) on 16 vCPUs (AMD EPYC), summing to 37 s.", "revPBE single point with band energies (10 atoms, 7×7×7 k-mesh, bands at 247 k-points, spin-polarised): 11 s on 16 vCPUs (AMD EPYC).", "revPBE single point with band energies (10 atoms, 7×7×7 k-mesh, bands at 10 k-points, spin-polarised): 21 s on 4 vCPUs (Intel Xeon).", "Together these used 50 vCPU-minutes."]}}